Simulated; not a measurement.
{"formula": "CsRb2CeI8", "space_group": "P2/m", "property": "electric field gradients and quadrupole couplings", "method": {"name": "r²SCAN+rVV10", "program": "dft", "known_error": "In our tests on 74 crystals, none a known magnet or with a U, 83 quadrupole couplings lay typically 10% from the measured ones, but small ones can be far off, and in four salts with nearly degenerate d orbitals Fe's Mössbauer splittings were mostly 1.6 to 3 times too large."}, "notes": ["The gradients are for atoms at rest. Vzz is the tensor's principal value of largest size. A coupling is the size of eQVzz/h, for the isotope's tabulated quadrupole moment Q (Stone, IAEA, INDC(NDS)-0833, 2021). A site's number counts its element's sites in the structure's order.", "Spin–orbit coupling is left out, which can move the gradients at and beside Ce and I. In our tests it moved some heavy elements' by next to nothing, and Bi's in Bi₂Se₃ by over half.", "The gradients are those of the magnetic state, whose order, uneven filling of the orbitals or slight distortion can give a site a gradient or an asymmetry that the structure's symmetry forbids. Where it makes a site's atoms differ, the largest is given. An NQR line leaves out the hyperfine field of that order, which would split it.", "The remaining notes are on the crystal's structure and ground state.", "r²SCAN leaves the 4f electron of trivalent Ce at the Fermi level, which can make an insulator a metal. A partly filled 4f shell has several states in r²SCAN, and a calculation can end in one that is up to 0.1 eV per atom above the lowest.", "Without a U, r²SCAN+rVV10 can turn an insulating oxide or halide with moments into a metal.", "r²SCAN+rVV10 can give a metal moments that are too large, or that the real one lacks, and can choose the wrong order."], "caution": "Some of these results are doubtful; see the notes after them.", "structure": {"cell": {"a": 6.585, "b": 8.112, "c": 10.404, "beta": 108.56}, "sites": [["Cs", "1a", 0, 0, 0], ["Rb", "2n", 0.3356, 0.5, 0.6791], ["Ce", "1c", 0, 0, 0.5], ["I", "2m", 0.3759, 0, 0.7625], ["I", "2n", 0.2465, 0.5, 0.0007], ["I", "4o", 0.1855, 0.2588, 0.3624]], "relaxed_in": "r²SCAN+rVV10", "starting_structure": "a calculated one from the Alexandria database"}, "values": {"sites": {"Cs": {"Vzz_1e21_V_per_m2": -1.91, "asymmetry": 0.84, "isotope": "133Cs", "quadrupole_coupling_size_MHz": 0.159, "highest_NQR_line_MHz": 0.031}, "Rb": {"Vzz_1e21_V_per_m2": -1.92, "asymmetry": 0.56, "isotope": "87Rb", "quadrupole_coupling_size_MHz": 6.2, "highest_NQR_line_MHz": 3.26}, "Ce": {"Vzz_1e21_V_per_m2": null}, "I1": {"Vzz_1e21_V_per_m2": 12.9, "asymmetry": 0.4, "Vzz_axis": "towards a neighbouring Ce", "isotope": "127I", "quadrupole_coupling_size_MHz": 214, "highest_NQR_line_MHz": 62.3}, "I2": {"Vzz_1e21_V_per_m2": 83.4, "asymmetry": 0.01, "Vzz_axis": "along a (towards a neighbouring I)", "isotope": "127I", "quadrupole_coupling_size_MHz": 1388, "highest_NQR_line_MHz": 416}, "I3": {"Vzz_1e21_V_per_m2": 11.2, "asymmetry": 0.37, "Vzz_axis": "towards a neighbouring Ce", "isotope": "127I", "quadrupole_coupling_size_MHz": 186, "highest_NQR_line_MHz": 54.5}}}, "ground_state": {"method": "r²SCAN+rVV10", "program": "dft", "energy_above_hull_meV_per_atom": 34, "magnetic_order": "ferromagnetic", "kind_of_order_is_decided_in_this_method": false}, "notes_on_the_results": {"notes": ["In 10²¹ V/m², Vzz comes out as −4.13 (asymmetry 0.79) at Ce. That isn't given as a value, since the f shell may be partly filled, and this calculation can't be relied on for which of its orbitals are filled.", "At I2, a coarser mesh of k-points changes the gradient by 6%.", "By Löwdin's projections, I1's p orbital along the axis of Vzz holds 1.68 electrons, and the two across it 1.82 each on average; I2's p orbital along the axis of Vzz holds 1.43 electrons, and the two across it 1.93 each on average; I3's p orbital along the axis of Vzz holds 1.70 electrons, and the two across it 1.83 each on average. These counts move charge from anions to cations, so they compare only between sites with like neighbours, and to about 0.03 electron. In our tests such counts followed large changes of a gradient, but not always those of about 10%.", "At Cs and Rb, a coarser mesh of k-points may change the gradient by up to a quarter, or by 0.04 × 10²¹ V/m² where it is small.", "Where the asymmetry is near 1, Vzz's sign and axis say little.", "The remaining notes are on the crystal's structure and ground state.", "The magnetic order is undecided, since the lowest states are too close to rank with confidence."]}, "run_times": {"this_property": ["r²SCAN+rVV10 single point with electric field gradients, 2 runs (12 atoms, spin-polarised): 57 s (162 k-points) and 4.2 min (360 k-points) on 16 vCPUs.", "r²SCAN+rVV10 single point (12 atoms, 162 k-points, spin-polarised): 1.9 min on 16 vCPUs (Intel Xeon).", "Together these used 1.9 vCPU-hours."]}}